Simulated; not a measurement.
{"property": "capture of carriers at a defect's level", "host": "zinc-blende GaAs", "formula": "GaAs", "space_group": "F-43m", "defect": "B on a site of Ga next to an interstitial H", "symbol": "B_Ga–H_i", "level": "(0/-1)", "method": "Every value is calculated by DFT, and not measured, in our plane-wave PAW DFT code. Each is under its method's name: the screened hybrid HSE06; DD-r²SCAN, which is r²SCAN with a share of 1/ε∞ = 0.086 of unscreened exact exchange; the middle-range hybrid HISS; or plain r²SCAN, whose gap is too narrow. The cell has 216 sites, on r²SCAN's lattice, with one mean-value k-point and smooth cutoffs centred on 480 eV (HSE06 and HISS) and 510 eV (DD-r²SCAN and r²SCAN). The defect's runs and the band edges take large frozen cores for As. Each charge's start came from a search of many sites, shapes and spins in r²SCAN and HSE06, on an earlier build. HSE06 relaxed those starts. To find two states that a downhill path joins, one charge's structure is then given the other charge and relaxed. Each method relaxed both states at those spins, and followed each along the line through the minima, with closed shells kept unpolarised. Lower electronic states were searched for at both minima's structures, and not at the other points. The points take a looser SCF tolerance than the default, which moved a test's energy by under 0.2 meV. Where the carrier leaves its orbital on the defect, the difference of the two curves is extended as a straight line. Levels have Kumagai and Oba's correction (Phys. Rev. B 89, 195205), and count from that method's own band edges. The ions beyond the cell are added, as a second vibration that a point charge displaces, to the relaxation energies, Huang–Rhys factors, light, barriers and cross-sections. Cross-sections follow Alkauskas, Yan and Van de Walle (Phys. Rev. B 90, 075202), on each method's anharmonic curves. All take HSE06's electron–phonon coupling with the bands within 26 meV of the edge, uncorrected for the cell's charge, and a point charge's Sommerfeld factor at HSE06's harmonic mean mass. That analysis is by our own code. There is no spin–orbit coupling, dispersion term, vibrational entropy or narrowing of the gap by vibrations.", "lab_check": {"result": "This kind missed most of the marks that were set before it was compared with measurements. Only its levels passed. The figures are HSE06's, mostly for Si, Ge and GaN, and no gate oxide or silicon nitride was checked.", "levels": "Passed in HSE06 and DD-r²SCAN, and missed in the other two. 55 of 57 were found, and missed by 0.13 eV on average (10% of the gap), and by up to 0.67. DD-r²SCAN's missed by 0.13, HISS's by 0.18 and r²SCAN's by 0.28. Differences within a host missed by 0.14 eV, which is 90% of their mean size, though those over 0.2 eV had the right sign in 93% of pairs. The only three in oxides (Ga₂O₃ and ZnO) were all about 0.4 eV too shallow (34 to 71% of their depth). HSE06's gaps of GaN and AlN are 8% too narrow, and the other hybrids' 5 to 16% too wide. Oxides' gaps may be further off.", "relaxation_energies": "Missed. 20 were too large by 0.17 eV on average (53% of the measured mean), as an offset and not a factor, and the other hybrids' were larger still. In GaN about 0.07 eV of that comes from how the measured ones are defined. Changes within a host were good to 28%, and those over 0.1 eV had the right sign in 96% of pairs. Ten phonon energies were 37% too low, largely as they leave out the ions beyond the cell.", "light": "Missed. All 16 energies were too low, by 0.45 eV on average (17%; DD-r²SCAN's missed by 12% and HISS's by 11%) and by up to 1.3 in ZnO, though changes over 0.2 eV within a host all had the right sign. Ten widths in GaN were within 11% on average, but their order was unreliable.", "cross_sections": "Missed badly. 30 of 44 got a value. The 16 that release under three times their relaxation energy were off by a median factor of 10, and by up to 10⁵. The other 14 were off by a median factor of about 6,000, and by up to 10¹⁰ or more, nearly all too low, as were all 7 at attractive centres.", "barriers": "Missed. The cross-sections' own had a value for only 11, which missed by 0.02 eV on average, or as much as their size. Of the 16 classical barriers on the curves, 8 were under 0.1 eV, and the rest were 0.12 to 2.3 eV. So a high barrier or a small cross-section here doesn't show that the real capture is slow."}, "known_error": "A random sample, of 69 levels of 25 defects, was repeated in HSE06 in a cell about twice as large, at one k-point. In gaps over 2 eV the levels moved by 0.3% of the gap on average, the relaxation energies by 1.5% of their mean and the barriers by 5% of theirs. In narrower gaps those were 1.3%, 7% and 27%, the last mostly in a few cases. Cross-sections typically moved under twofold, but at worst by over 10⁵ (in Ge). By the later, fuller set of those repeats, about one in nine distances between the minima, and one in seven Huang–Rhys factors, moved by 10% or more. Searching 26 crossings in all coordinates changed their barriers by about 20% of their mean, and lowered 5 by over 0.1 eV. In a small cell, VASP's HSE06 repeated 172 sums of the two relaxation energies to 0.3% of their mean in the wider gaps, and to 0.5% in the narrower. In one more it ended in another electronic state, and was 55% higher. A barrier that rests on an extended curve is rough. Searching 61 defects again, with three times the random moves, found a lower state at 7 of their 183 stable charges (4%).", "definitions": "Q is the mass-weighted distance along the straight line from the higher charge's minimum (x = 0) to the lower's (x = 1). A charge's relaxation energy is its energy at the other's structure above its own minimum. Its phonon energy is from the cell's curvature along Q about that minimum, and its Huang–Rhys factor counts the phonons in its relaxation. A barrier on the curves is the least classical energy at which the two states meet, with the carrier at its band's edge. Tunnelling or a crossing off the line can make a real activation energy far lower, and a repulsive centre's field adds to it. Marcus's is (released − λ)²/4λ, for the mean relaxation energy λ, where the two are within twofold. A capture is inverted if it releases more than the final charge's relaxation energy. Light's energies are vertical ones, between the level and that band's edge. They're given where they lie in the gap and both charges keep the carrier on the defect, and don't show that it glows. A width is at half height, for a Gaussian. It takes one vibration along the line for all those in the cell, and so is narrower than they would give wherever soft and stiff ones both take part. A cross-section is for direct capture by many phonons alone, into one final structure, and is the coefficient over √(3kT/m), with the density-of-states mass. It leaves out capture through excited or hydrogen-like states, other vibrations, Auger capture and light, so a real one can be far larger. The carrier is taken to be in its band, though many oxides trap holes by themselves. A host's atom between the sites, with an empty site beside it, has sometimes just swung aside by about 1 Å, with its bonds whole. A small v is a vacancy.", "notes_with_values_in_HSE06_unless_they_name_another_method": ["Some of these results are doubtful; see the notes after them."], "band_gap_eV": {"HSE06": 1.35, "DD-r²SCAN": 1.35, "HISS": 1.72, "r²SCAN": 0.96}, "level_above_valence_band_eV": {"HSE06": 0.16, "DD-r²SCAN": 0.2, "HISS": 0.35}, "distance_between_the_minima_u½Å": {"HSE06": 3.88, "DD-r²SCAN": 3.53, "HISS": 4.21}, "longest_move_of_an_atom_Å": {"HSE06": 0.32, "DD-r²SCAN": 0.29, "HISS": 0.36}, "part_of_each_relaxation_energy_from_ions_beyond_the_cell_eV": 0.01, "states": [{"charge": 0, "net_spin_μB": 1, "structure_in_HSE06": "One B lies between the sites, with 1 H at 1.20 Å and 3 As at 2.13 Å. One H lies between the sites, with 1 B at 1.20 Å, 3 Ga at 2.55 to 2.56 Å and 6 As at 2.56 to 2.95 Å. A 4-fold site of Ga is empty, 1.04 Å from the B and 2.24 Å from the H. Those two atoms are 1.20 Å apart.", "relaxation_is_a_rough_one_from_an_extended_curve_in": "HSE06, DD-r²SCAN and HISS", "relaxation_energy_eV": {"HSE06": 0.18, "DD-r²SCAN": 0.23, "HISS": 0.3}, "phonon_energy_meV": {"HSE06": 11, "DD-r²SCAN": 10, "HISS": 13}, "Huang_Rhys_factor": {"HSE06": 16.0, "DD-r²SCAN": 21.0, "HISS": 22.0}}, {"charge": -1, "net_spin_μB": 0, "structure_in_HSE06": "One B lies between the sites, with 1 H at 1.21 Å and 3 As at 2.12 Å. One H lies between the sites, with 1 B at 1.21 Å, 3 Ga at 2.55 Å and 6 As at 2.56 to 2.94 Å. A 4-fold site of Ga is empty, 1.07 Å from the B and 2.28 Å from the H. Those two atoms are 1.21 Å apart.", "relaxation_energy_eV": {"HSE06": 0.35, "DD-r²SCAN": 0.31, "HISS": 0.44}, "phonon_energy_meV": {"HSE06": 14, "DD-r²SCAN": 14, "HISS": 15}, "Huang_Rhys_factor": {"HSE06": 24.0, "DD-r²SCAN": 21.0, "HISS": 30.0}}], "electron_capture": {"reaction": "B_Ga–H_i(0) + e⁻ → B_Ga–H_i(-1)", "centre": "neutral", "energy_released_eV": {"HSE06": 1.19, "DD-r²SCAN": 1.15, "HISS": 1.37}, "barrier_rests_on_an_extended_curve_in": "HSE06, DD-r²SCAN and HISS", "barrier_on_the_curves_eV": {"HSE06": 0.46, "DD-r²SCAN": 0.46, "HISS": "0.5 to 0.8, by where the extension begins"}, "Marcus's_barrier_eV": {"HSE06": 0.8, "DD-r²SCAN": 0.74, "HISS": 0.67}, "emitted_light_eV": {"HSE06": 0.84, "DD-r²SCAN": 0.84, "HISS": 0.93}, "its_width_at_0_K_eV": {"HSE06": 0.18, "DD-r²SCAN": 0.18, "HISS": 0.19}, "doubts_on_the_cross_section": "In HSE06 the capture releases over three times its relaxation energy, where one vibration gives far too little, and other routes usually take over.", "direct_multiphonon_cross_section_at_300_K_cm²": {"HSE06": 1.8e-22, "DD-r²SCAN": 1.7e-22}, "its_range_among_the_hybrids_in_decades": 0.0, "in_HSE06": {"coupling_eV_per_u½Å": 0.0053, "coupling_taken_at": "B_Ga–H_i(0)", "Sommerfeld_factor_at_300_K": 1.0, "coefficient_at_300_K_cm³_per_s": 8.6e-15, "cross_section_cm²": {"150 K": "under 1e-24", "450 K": 1.4e-20}, "its_activation_energy_near_300_K_eV": 0.31}}, "hole_capture": {"reaction": "B_Ga–H_i(-1) + h⁺ → B_Ga–H_i(0)", "centre": "attractive", "energy_released_eV": {"HSE06": 0.16, "DD-r²SCAN": 0.2, "HISS": 0.35}, "barrier_rests_on_an_extended_curve_in": "HSE06, DD-r²SCAN and HISS", "barrier_on_the_curves_eV": {"HSE06": 0.0, "DD-r²SCAN": 0.0, "HISS": 0.0}, "Marcus's_barrier_eV": {"HSE06": 0.01, "DD-r²SCAN": 0.0, "HISS": 0.0}, "absorbed_light_that_frees_the_carrier_eV": {"HSE06": 0.51, "DD-r²SCAN": 0.5, "HISS": 0.79}, "doubts_on_the_cross_section": "A value over 7.3e-14 cm² passes what s-wave scattering allows at 300 K, so it only shows that the capture is very fast.", "direct_multiphonon_cross_section_at_300_K_cm²": {"HSE06": 1.2e-12, "DD-r²SCAN": 8.2e-13, "HISS": 1.4e-12}, "its_range_among_the_hybrids_in_decades": 0.2, "in_HSE06": {"coupling_eV_per_u½Å": 0.038, "coupling_taken_at": "B_Ga–H_i(0)", "Sommerfeld_factor_at_300_K": 4.5, "coefficient_at_300_K_cm³_per_s": 1.8e-05, "cross_section_cm²": {"150 K": 3e-12, "450 K": 6.5e-13}, "its_activation_energy_near_300_K_eV": -0.04}}, "agreement_between_methods": {"the_level_lies": {"in the gap's lower half": "HSE06, DD-r²SCAN and HISS"}, "the_lower_barrier_on_the_curves_is": {"the hole's": "HSE06 and DD-r²SCAN"}, "the_electron's_capture_is": {"inverted": "HSE06, DD-r²SCAN and HISS"}, "the_hole's_capture_is": {"not inverted": "HSE06 and DD-r²SCAN", "inverted": "HISS"}, "range_of_λ_among_the_hybrids_as_percent_of_its_mean": 35}, "atoms_in_HSE06": {"orbital_that_takes_the_carrier": "By Löwdin's projections at x = 0.5 and one k-point, which can make like atoms differ, it has 35% on As4 (mostly p), 5% on As14 (mostly p) and 5% on As15 (mostly p), and 25% on the half of the atoms that is furthest from the defect.", "bonds_and_near_distances_that_change_most_Å_from_0_to_-1": ["As10–Ga5 2.446 → 2.478", "Ga4–As11 2.446 → 2.478", "Ga4–As12 2.446 → 2.478", "Ga5–As13 2.446 → 2.478", "Ga6–As9 2.447 → 2.478", "As8–Ga6 2.447 → 2.478"], "columns": "atom | place at x = 0, in Å from the defect's middle | move to x = 1, in Å | moments at x = 0 and 1, in μB | Bader charges likewise", "nearest_atoms": ["B1 | 0.03 0.03 0.03 | -0.02 -0.02 -0.02 | 0.01 0.00 | 0.75 0.77", "H1 | -0.66 -0.67 -0.66 | -0.02 -0.02 -0.02 | 0.00 0.00 | -0.65 -0.65", "As1 | -0.69 1.90 -0.69 | -0.01 -0.02 -0.01 | 0.01 0.00 | -0.67 -0.66", "As2 | -0.70 -0.69 1.90 | -0.01 -0.01 -0.02 | 0.01 0.00 | -0.67 -0.66", "As3 | 1.90 -0.69 -0.70 | -0.02 -0.01 -0.01 | 0.01 0.00 | -0.67 -0.66", "Ga1 | 0.67 -2.20 -2.21 | -0.01 -0.01 -0.01 | 0.01 0.00 | 0.82 0.81", "Ga2 | -2.21 -2.20 0.67 | -0.01 -0.01 -0.01 | 0.01 0.00 | 0.82 0.81", "As4 | 2.10 2.11 2.10 | -0.18 -0.18 -0.18 | 0.53 0.00 | -0.60 -0.70", "Ga3 | -2.20 0.67 -2.20 | -0.01 -0.01 -0.01 | 0.01 0.00 | 0.82 0.81", "As5 | -0.79 -3.60 -0.79 | -0.01 -0.01 -0.01 | 0.01 0.00 | -0.81 -0.81", "As6 | -0.79 -0.79 -3.61 | -0.01 -0.01 -0.01 | 0.00 0.00 | -0.81 -0.81", "As7 | -3.61 -0.79 -0.79 | -0.01 -0.01 -0.01 | 0.00 0.00 | -0.81 -0.81", "Ga4 | 0.62 3.48 3.48 | 0.13 -0.06 -0.06 | 0.02 0.00 | 0.80 0.79", "Ga5 | 3.48 3.48 0.62 | -0.06 -0.06 0.13 | 0.02 0.00 | 0.80 0.79", "Ga6 | 3.48 0.63 3.48 | -0.06 0.12 -0.06 | 0.02 0.00 | 0.80 0.79", "As8 | 2.05 -0.78 4.88 | 0.02 0.03 -0.02 | 0.00 0.00 | -0.81 -0.82", "As9 | 4.88 -0.78 2.05 | -0.02 0.03 0.02 | 0.00 0.00 | -0.81 -0.82", "As10 | 2.05 4.88 -0.79 | 0.02 -0.02 0.03 | 0.00 0.00 | -0.81 -0.82", "As11 | -0.79 4.88 2.05 | 0.03 -0.02 0.02 | 0.00 0.00 | -0.81 -0.82", "As12 | -0.79 2.05 4.88 | 0.03 0.02 -0.02 | 0.00 0.00 | -0.81 -0.82", "As13 | 4.88 2.05 -0.79 | -0.02 0.02 0.03 | 0.00 0.00 | -0.81 -0.82", "As14 | 2.06 4.89 4.89 | 0.00 0.00 0.00 | 0.05 0.00 | -0.80 -0.82", "As15 | 4.89 4.89 2.06 | 0.00 0.00 0.00 | 0.05 0.00 | -0.80 -0.82"]}, "curves_in_HSE06": {"columns": "x | Q in u½Å | the cell's energy in eV above its own minimum, of B_Ga–H_i(0) | of B_Ga–H_i(-1). Brackets mark a point that the curve leaves out, as one charge's electrons are changing their state there or before it, and a dash one that wasn't obtained.", "points": ["-3.02 | -11.73 | 2.604 | –", "-2.24 | -8.70 | 1.401 | (2.705)", "-1.51 | -5.85 | 0.611 | (1.810)", "-0.94 | -3.64 | 0.224 | 1.164", "0.00 | 0.00 | 0.000 | 0.334", "0.25 | 0.97 | 0.011 | 0.190", "0.50 | 1.94 | 0.035 | 0.086", "0.75 | 2.91 | (0.059) | 0.022", "1.00 | 3.88 | (0.087) | 0.000", "1.64 | 6.35 | (0.274) | 0.146", "2.29 | 8.88 | (0.743) | 0.607", "2.95 | 11.43 | (1.530) | 1.395", "3.66 | 14.21 | (2.697) | 2.565"]}, "host_crystal": {"primitive_cell_Å": ["2.8340 -2.8341 0.0000", "-2.8340 0.0000 -2.8340", "2.8340 2.8341 0.0000"], "supercell_matrix": [[3, 6, 3], [3, 0, 3], [3, 0, -3]], "nearest_image_Å": 17, "means_over_directions_in_r²SCAN": {"optical_permittivity": 11.67, "static_permittivity": 13.6, "mean_longitudinal_optical_phonon_meV": 36}, "masses_of_one_band_and_valley_in_HSE06": {"electron": {"density_of_states": 0.061, "harmonic_mean": 0.061}, "hole": {"density_of_states": 0.58, "harmonic_mean": 0.13}}}, "notes_on_the_results": {"notes_with_values_in_HSE06_unless_they_name_another_method": ["This B_Ga–H_i(0) lies 0.40 eV above the lowest that was found at that charge, and so is metastable. The level between the two charges' lowest states is at 0.56 eV from the valence band's edge.", "In B_Ga–H_i(0), B has left its site.", "In B_Ga–H_i(-1), B has left its site.", "In HISS the range of the electron's barrier includes an extension from a point at which two orbitals seem to mix, which tends to be too high.", "In r²SCAN a carrier spread over the cell on relaxing, so there are no values.", "In this host bonds that should be equal can come out slightly unequal. "]}, "run_times": ["HSE06 relaxation and search for lower electronic states in our DFT code, 4 runs (217 atoms): 41 to 77 s each on one H100.", "HSE06 in our DFT code: both charges' relaxations, the points of both curves, and the searches for lower electronic states (217 atoms): 445 s on one H100.", "HSE06 relaxation of the perfect supercell, and band edges in the primitive cell, in our DFT code (216 atoms): 14 s on one H200.", "HSE06 electron–phonon couplings with the band edges in our DFT code (217 atoms): 445 s on one H100.", "DD-r²SCAN in our DFT code: both charges' relaxations, the points of both curves, and the searches for lower electronic states (217 atoms): 523 s on one H100.", "DD-r²SCAN relaxation of the perfect supercell, and band edges in the primitive cell, in our DFT code (216 atoms): 17 s on one H100.", "HISS in our DFT code: both charges' relaxations, the points of both curves, and the searches for lower electronic states (217 atoms): 505 s on one H100.", "HISS relaxation of the perfect supercell, and band edges in the primitive cell, in our DFT code (216 atoms): 37 s on one H100.", "r²SCAN in our DFT code: both charges' relaxations, the points of both curves, and the searches for lower electronic states (217 atoms): 2,869 s on 32 vCPUs (Intel Xeon 6975P-C).", "r²SCAN relaxation of the perfect supercell, and band edges in the primitive cell, in our DFT code (216 atoms): 69 s on 32 vCPUs (AMD EPYC 9755)."]}